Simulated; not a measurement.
{"film": "amorphous In–Zn oxide (In:Zn = 1:2)", "defect": "one added H", "method": "Plane-wave PAW DFT in VASP 6.6.1, with the potentials In_d, Ga_d_GW, Zn, O and H, at 450 eV, in a periodic amorphous cell of about 72 metal atoms, made self-consistent at the one k-point (¼, ¼, ¼). Each run begins with a rough one in PBEsol, which in a charged cell gives a BRMIX warning, as it starts from neutral atoms. Every run is a single point at a structure that r²SCAN relaxed in our DFT code, in a cell that a learned potential had quenched. A defect's structure is a minimum from a search about one site. It needn't be the lowest there, nor its charge the stable one. The cell has one defect for about 100 O, and a uniform background cancels any charge. Its O are matched to the perfect film's by the least movement, which also names any vacant site, and a distance from the defect is from the nearest of that site and its H. r²SCAN and LAK are meta-GGAs, and HSE06 is a screened hybrid. A shift is a core electron's binding energy, as XPS sees it, less its element's mean in the perfect cell. An initial-state shift has no hole, and is that of the depth of r²SCAN's 1s level, for the metals too. A shift with the hole comes from the cost in total energy of taking an electron from one atom's O 1s, In 3d, Ga 2p or Zn 2p shell and out of the cell, while the valence electrons relax, without spin, and the atoms and the other core electrons are held. That cost less the 1s level's depth is set against its mean over eight O, or two atoms of that metal, drawn at random from the perfect cell, and the difference is added to the initial-state shift. A defect's cell is aligned with the perfect one on the levels of the half of the atoms that lie furthest from the defect. The atoms described are any hydroxyl's O, the nearest metal to any H on metal and, where electrons are trapped, the nearby metal or pair of metals whose spheres gain most s electrons in r²SCAN. Beside an H, those must also match the metals that hold the electrons in our DFT code. If that leaves no O or no metal, the most changed one is added, which is that within 4 Å whose 1s level the defect moves most, up or down. In, Ga and Zn count as bonded to O within 2.65, 2.35 and 2.5 Å, and to H within 2.45, 2.2 and 2.25, and H to O within 1.3.", "film's_making": "The film is modelled by 7 cubic, periodic and stoichiometric cells of 156 atoms, with no surface and no hydrogen of their own. A learned potential cooled each from a melt, at 10 K/ps from 1,900 to 700 K, at no pressure. 1 more of this film's cells was dropped for beginning to crystallise. r²SCAN relaxed the cells to zero pressure, though a cube keeps a shear stress of about 1 GPa, and aged them: it put a vacancy (neutral, and +2) or a proton at each O, or a hydride beside each metal atom, relaxed, undid that and relaxed again, and kept any form that was over 0.04 eV lower with no O–O or metal–metal bond. A wider search can still find lower ones. A sputtered or ALD film isn't made so, and its structure may differ.", "known_errors": "An initial-state shift can have the wrong sign beside a defect: in our first 450 or so defects, r²SCAN's hole added 0.4 to 1.0 eV at a hydroxyl, and took 0.3 to 1.0 eV from a metal with trapped electrons, 0.2 ± 0.1 from a hydride's metal and 0.1 ± 0.2 from an O beside a vacancy. Beside a charged defect that was alone, with no free carriers, the shifts would be roughly 0.2 eV higher for each positive charge and lower for each negative one, which can be 100% of them, and that isn't added. The few drawn atoms leave the zero of the shifts with a hole unsure by about 0.04 eV, or 8% of a shift of 0.5 eV. In five defects' cells, a cutoff of 600 eV or four k-points moved r²SCAN's shifts by at most 0.01 eV, or 2% of their mean size. Between gases, such shifts were within about 5% of those of PySCF with all electrons, though each metal had only two or three gases. No larger cell was tried, and no second code has repeated a film.", "lab_check": "Against hydroxyls' measured O 1s shifts in eight crystalline hydroxides and oxyhydroxides, r²SCAN's were 14% (0.16 eV) off on average, mostly too small, which passes our bar of 25%. LAK's and HSE06's were 12% off. In amorphous InGaZnO₄, ZnGa₂O₄ and ZnAl₂O₄, seven separations of O 1s from a metal's line, less the same in that metal's own oxide, were 92% (0.23 eV) off in r²SCAN, which misses that bar, though the sources themselves scatter by 0.1 to 0.3 eV. The shifts of metal–metal bonds in GaSe and InSe had the right sign and were 33% too small, but are too few for a test. No shift at a vacancy or a hydride was checked.", "series": "XPS shifts: added H atoms in amorphous In–Zn oxide (In:Zn = 1:2)", "cell": {"name": "cell 7, site 103", "atoms_with_no_defect": "In24 Zn48 O84", "side_Å": 12.44, "film's_density_g/cm³": 6.17}, "charge": "−1", "hydrogen_is": "a hydroxyl", "atoms_within_4_Å_of_the_defect_or_described_below,_by_their_numbers_in_this_cell,_xyz_in_Å": "H 156: 0.00 0.00 0.00; O 74: 0.06 -0.65 -0.72; O 103: -0.17 1.68 1.30; Zn 55: -1.87 -1.08 -0.99; In 17: -0.17 2.38 -0.84; O 127: -2.26 -0.68 0.95; Zn 50: 1.32 0.74 2.16; In 5: 1.71 -2.04 0.30; Zn 59: 1.21 -0.08 -2.44; O 136: 2.52 -0.22 1.04; O 155: 1.85 1.92 -1.31; Zn 71: -1.12 -1.65 2.27; O 143: -2.26 1.92 -0.61; O 145: 2.53 -1.18 -1.54; O 83: 0.02 -2.94 1.26; In 10: -2.53 1.46 1.40; O 134: 0.28 -0.64 3.20; Zn 61: 3.34 0.56 -0.59; In 20: -1.34 1.25 -3.25; O 129: -2.63 -0.38 -2.71; O 101: -1.93 -3.02 -1.36", "about_this_form": ["In r²SCAN this form's highest filled level lies over the conduction edge or within 0.3 eV of it, so in a larger cell the band may take its electrons.", "Its H is bonded as at charge +1, and metals nearby trap the two further electrons. Except in Ga-rich films with no In, such forms nearly always lie over their site's form at +1 in HSE06, even with the Fermi level at the conduction edge."], "atoms": [{"line": "O 1s of atom 74", "is": "a hydroxyl's O", "neighbours_(and_how_many_O_each_metal_has)": "Zn at 1.99 Å (4 O), Zn at 2.14 Å (5 O), In at 2.39 Å (6 O); H at 0.975 Å", "from_the_defect_Å": 0.97, "in_the_perfect_film": "Zn at 1.92 Å (4 O), Zn at 1.95 Å (4 O), In at 2.13 Å (6 O), In at 2.21 Å (5 O)", "moved_from_there_Å": 1.35, "initial-state_shift_in_r²SCAN_eV": 0.78, "of_which_the_change_from_the_perfect_film_eV": 0.81, "shift_with_the_hole_eV": {"r²SCAN": 1.43, "LAK": 1.55, "HSE06": 1.39}}, {"line": "In 3d of atom 20", "is": "a metal with a share of the trapped electrons", "neighbours": "O at 2.10, 2.15 and 2.34 Å; nearest metal In at 2.91 Å", "from_the_defect_Å": 3.73, "in_the_perfect_film": "O at 2.08, 2.09, 2.17, 2.21 and 2.29 Å; nearest metal Zn at 3.08 Å", "moved_from_there_Å": 0.13, "s_electrons_gained_in_r²SCAN": 0.21, "initial-state_shift_in_r²SCAN_eV": 0.43, "of_which_the_change_from_the_perfect_film_eV": 0.08, "shift_with_the_hole_eV": {"r²SCAN": -0.26, "LAK": -0.32, "HSE06": -0.38}}, {"line": "In 3d of atom 17", "is": "a metal with a share of the trapped electrons", "neighbours": "O at 2.13, 2.16, 2.16, 2.22 and 2.25 Å; nearest metal Zn at 2.88 Å", "from_the_defect_Å": 2.53, "in_the_perfect_film": "O at 2.13, 2.15, 2.17, 2.19, 2.20 and 2.23 Å; nearest metal Zn at 2.91 Å", "moved_from_there_Å": 0.36, "s_electrons_gained_in_r²SCAN": 0.05, "initial-state_shift_in_r²SCAN_eV": 0.12, "of_which_the_change_from_the_perfect_film_eV": 0.48, "shift_with_the_hole_eV": {"r²SCAN": -0.19, "LAK": -0.29, "HSE06": -0.32}}], "other_atoms_within_4_Å": {"columns": "the atom (and its neighbours), its distance from the defect in Å, its initial-state shift in r²SCAN, and the change in that from the perfect film, in eV", "rows": ["O 103 (In3Zn, was In3Zn2) 2.13 -0.12 -0.03", "Zn 55 (4 O) 2.37 0.05 -0.03", "O 127 (InZn3) 2.54 0.15 -0.08", "Zn 50 (4 O) 2.64 0.13 0.09", "In 5 (6 O, was 5 O) 2.68 0.16 -0.12", "Zn 59 (5 O, was 4 O) 2.72 0.16 0.21", "O 136 (InZn3) 2.73 -0.13 -0.20", "O 155 (InZn4, was InZn3) 2.97 0.08 0.01", "Zn 71 (4 O) 3.03 0.12 0.06", "O 143 (In2Zn) 3.03 -0.01 0.41", "O 145 (In2Zn2) 3.19 -0.59 -0.52", "O 83 (In2Zn2) 3.20 0.26 -0.17", "In 10 (6 O) 3.24 0.21 0.05", "O 134 (Zn4) 3.27 0.26 0.08", "Zn 61 (5 O, was 4 O) 3.44 -0.58 -0.40", "O 129 (InZn3) 3.80 0.31 0.13", "O 101 (InZn3) 3.84 0.18 0.01"]}, "initial-state_shifts_in_r²SCAN_of_the_cell's_83_O_other_than_a_hydroxyl's": {"mean_change_from_the_perfect_film_of_the_10_within_4_Å_eV": -0.04, "greatest_eV": {"here": 0.54, "at_the_same_sites_in_the_perfect_film": 0.58}, "number_over_+0.8_eV": {"here": 0, "at_the_same_sites_in_the_perfect_film": 0}}, "rough_addition_to_the_shifts_beside_the_defect_if_it_were_alone,_with_no_background_or_free_carriers,_as_a_point_charge_in_the_film's_calculated_static_permittivity_eV": -0.2, "mean_seconds_for_one_hole_on_16_vCPUs,_with_the_last_two_starting_from_r²SCAN's_orbitals": {"the start in PBEsol": 220, "r²SCAN": 387, "LAK": 401, "HSE06": 2007}, "run_times": ["r²SCAN ground state, with core levels and field gradients, in VASP, 2 runs (156 to 157 atoms): 585 to 590 s each on 16 vCPUs (AMD EPYC).", "single points with a core hole in r²SCAN, then LAK, then HSE06, in VASP, 3 runs (157 atoms): 2,440 to 3,555 s each on 16 vCPUs (AMD EPYC, Intel Xeon).", "LAK ground state, with core levels and field gradients, in VASP (157 atoms): 584 s on 16 vCPUs (Intel Xeon).", "HSE06 ground state, with core levels and field gradients, in VASP (157 atoms): 2,282 s on 16 vCPUs (AMD EPYC)."]}